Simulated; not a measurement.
{"formula": "SrAlIrO6", "space_group": "P312", "property": "plasma frequency and Fermi velocity", "method": {"name": "r²SCAN", "program": "The DFT code and BoltzTraP2 26.3.1", "known_error": "In our tests on 28 metals, its plasma frequencies missed the measured ones by 13% in the median and were mostly too high, most of all in the magnets Fe and FeSn, at 1.7 and 2.6 times the measured."}, "notes": ["BoltzTraP2 interpolated the bands from 709 irreducible k-points. The sums over the Fermi surface are at 300 K, without spin–orbit coupling, averaged over magnetic domains. The plasma frequency is Drude's, unscreened. All electrons are taken to have one mean free path λ, which isn't calculated. Correlations that make electrons heavier are left out.", "These are the figures of the magnetic order that is given, and can change much with that order.", "The remaining notes are on the crystal's structure and ground state.", "Without a U, r²SCAN can turn an insulating oxide or halide with moments into a metal.", "The magnetic orders were compared without spin–orbit coupling, which is strong on Ir, and can change which is lowest.", "r²SCAN can give a metal moments that are too large, or that the real one lacks, and can choose the wrong order."], "caution": "Some of these results are doubtful; see the notes after them.", "values": {"plasma_frequency_eV": 0.38, "rms_fermi_velocity_1e5_m_per_s": 0.65, "resistivity_times_mean_free_path_1e-16_ohm_m2": 253, "lowest_plasma_frequency_eV": 0.31, "highest_plasma_frequency_eV": 0.41, "resistivity_times_mean_free_path_along_best_axis_1e-16_ohm_m2": 236, "resistivity_times_mean_free_path_along_worst_axis_1e-16_ohm_m2": 296}, "structure": {"cell": {"a": 5.034, "c": 5.405}, "sites": [["Sr", "1a", 0, 0, 0], ["Al", "1d", "1/3", "2/3", 0.5], ["Ir", "1f", "2/3", "1/3", 0.5], ["O", "6l", 0.0004, 0.3786, 0.6941]], "relaxed_in": "r²SCAN", "starting_structure": "a calculated one from the Alexandria database"}, "ground_state": {"method": "r²SCAN", "program": "dft", "energy_above_hull_meV_per_atom": 65, "magnetic_order": "antiferromagnetic"}, "notes_on_the_results": {"notes": ["The plasma frequency is 0.41 eV in the ab plane and 0.31 along c, with a root mean square of 0.38. On their own k-mesh, these sums have 0.17 states per eV and atom at the Fermi level.", "The resistivity times λ is 236 × 10⁻¹⁶ Ω m² in the ab plane and 296 along c, with a harmonic mean of 253.", "In this method it has few carriers, whose number rests on a slight overlap of the bands, so these figures are only rough.", "The remaining notes are on the crystal's structure and ground state.", "In its magnetic order, a distortion strains the crystal by up to 0.7% and shifts atoms by up to 0.02 Å, which is averaged out in the structure that is given."]}, "run_times": {"this_property": ["r²SCAN single point with band energies, 6 runs (18 atoms, 360 k-points, spin-polarised): from 48 s (bands at 110 k-points) to 1.9 min (bands at 320 k-points) on 16 vCPUs (AMD EPYC), summing to 8.0 min.", "BoltzTraP2, band interpolation and Boltzmann transport, 3 runs (18 atoms, 8 bands): from 4 s (110 irreducible k-points) to 5 s (709 irreducible k-points) on 4 vCPUs (Intel Xeon), summing to 13 s.", "Together these used 2.1 vCPU-hours."]}}